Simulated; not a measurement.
{"formula": "C14H12N4", "space_group": "P-1", "property": "electric field gradients and quadrupole couplings", "method": {"name": "r²SCAN+rVV10", "program": "dft", "known_error": "In our tests on 74 crystals, 83 quadrupole couplings of various elements lay typically 10% from the measured ones, and within 25% four times in five, though small ones can be far off."}, "notes": ["The gradients are for atoms at rest. Vzz is the tensor's principal value of largest size. A coupling is the size of eQVzz/h, for the isotope's tabulated quadrupole moment Q (Stone, IAEA, INDC(NDS)-0833, 2021). A site's number counts its element's sites in the structure's order.", "Our tests had no ²H, and no ¹⁴N in a molecule. Where water or a CH₃, NH₃ or NH₄ group turns, a measured coupling is an average, and can be far smaller.", "The remaining notes are on the crystal's structure and ground state.", "In a crystal of molecules, the gap in r²SCAN+rVV10 was typically 35 to 45% narrower than by G₀W₀ in our tests."], "caution": "Some of these results are doubtful; see the notes after them.", "structure": {"cell": {"a": 4.238, "b": 11.594, "c": 11.907, "alpha": 98.08, "beta": 98.97, "gamma": 92.93}, "sites": [["C", "2i", 0.0126, 0.3699, 0.2355], ["C", "2i", 0.0756, 0.1887, 0.7003], ["C", "2i", 0.1671, 0.4556, 0.3256], ["C", "2i", 0.1425, 0.1661, 0.8125], ["C", "2i", 0.1826, 0.1139, 0.6149], ["C", "2i", 0.2053, 0.7233, 0.7434], ["C", "2i", 0.2548, 0.4572, 0.1047], ["C", "2i", 0.2593, 0.7243, 0.63], ["C", "2i", 0.3681, 0.5431, 0.3016], ["C", "2i", 0.3477, 0.0195, 0.645], ["C", "2i", 0.3715, 0.8106, 0.8282], ["C", "2i", 0.4125, 0.545, 0.1882], ["C", "2i", 0.405, 0.0036, 0.7601], ["C", "2i", 0.4105, 0.0961, 0.2022], ["H", "2i", 0.0562, 0.7375, 0.3207], ["H", "2i", 0.0674, 0.2234, 0.8824], ["H", "2i", 0.1296, 0.4522, 0.413], ["H", "2i", 0.1375, 0.1303, 0.5267], ["H", "2i", 0.1889, 0.7528, 0.9557], ["H", "2i", 0.2315, 0.0628, 0.1266], ["H", "2i", 0.2824, 0.4543, 0.0153], ["H", "2i", 0.2855, 0.1332, 0.2706], ["H", "2i", 0.4337, 0.9585, 0.5812], ["H", "2i", 0.4754, 0.876, 1.0011], ["H", "2i", 0.4867, 0.6095, 0.3706], ["H", "2i", 0.4309, 0.388, 0.8339], ["N", "2i", 0.0604, 0.3718, 0.1263], ["N", "2i", 0.3058, 0.7253, 0.5364], ["N", "2i", 0.3036, 0.076, 0.8426], ["N", "2i", 0.3373, 0.818, 0.9376]], "relaxed_in": "r²SCAN+rVV10", "starting_structure": "a measured one from the Crystallography Open Database"}, "values": {"sites": {"C1": {"Vzz_1e21_V_per_m2": 2.52, "asymmetry": 0.61}, "C2": {"Vzz_1e21_V_per_m2": 3.15, "asymmetry": 0.03}, "C3": {"Vzz_1e21_V_per_m2": 2.54, "asymmetry": 0.25}, "C4": {"Vzz_1e21_V_per_m2": 2.85, "asymmetry": 0.64}, "C5": {"Vzz_1e21_V_per_m2": 3.99, "asymmetry": 0.02}, "C6": {"Vzz_1e21_V_per_m2": 1.68, "asymmetry": 0.92}, "C7": {"Vzz_1e21_V_per_m2": 2.92, "asymmetry": 0.63}, "C8": {"Vzz_1e21_V_per_m2": -3.78, "asymmetry": 0.07}, "C9": {"Vzz_1e21_V_per_m2": 3.9, "asymmetry": 0.03}, "C10": {"Vzz_1e21_V_per_m2": 2.84, "asymmetry": 0.16}, "C11": {"Vzz_1e21_V_per_m2": 3.34, "asymmetry": 0.47}, "C12": {"Vzz_1e21_V_per_m2": 2.47, "asymmetry": 0.22}, "C13": {"Vzz_1e21_V_per_m2": 2.64, "asymmetry": 0.53}, "C14": {"Vzz_1e21_V_per_m2": -1.19, "asymmetry": 0.54}, "H1": {"Vzz_1e21_V_per_m2": 2.86, "asymmetry": 0.04, "isotope": "2H", "quadrupole_coupling_size_MHz": 0.197, "highest_NQR_line_MHz": 0.15}, "H2": {"Vzz_1e21_V_per_m2": 2.8, "asymmetry": 0.07, "isotope": "2H", "quadrupole_coupling_size_MHz": 0.193, "highest_NQR_line_MHz": 0.148}, "H3": {"Vzz_1e21_V_per_m2": 2.87, "asymmetry": 0.07, "isotope": "2H", "quadrupole_coupling_size_MHz": 0.199, "highest_NQR_line_MHz": 0.153}, "H4": {"Vzz_1e21_V_per_m2": 2.84, "asymmetry": 0.04, "isotope": "2H", "quadrupole_coupling_size_MHz": 0.197, "highest_NQR_line_MHz": 0.149}, "H5": {"Vzz_1e21_V_per_m2": 2.89, "asymmetry": 0.16, "isotope": "2H", "quadrupole_coupling_size_MHz": 0.2, "highest_NQR_line_MHz": 0.158}, "H6": {"Vzz_1e21_V_per_m2": 2.69, "asymmetry": 0.03, "isotope": "2H", "quadrupole_coupling_size_MHz": 0.186, "highest_NQR_line_MHz": 0.14}, "H7": {"Vzz_1e21_V_per_m2": 2.84, "asymmetry": 0.08, "isotope": "2H", "quadrupole_coupling_size_MHz": 0.196, "highest_NQR_line_MHz": 0.151}, "H8": {"Vzz_1e21_V_per_m2": 2.72, "asymmetry": 0.02, "isotope": "2H", "quadrupole_coupling_size_MHz": 0.188, "highest_NQR_line_MHz": 0.142}, "H9": {"Vzz_1e21_V_per_m2": 2.86, "asymmetry": 0.07, "isotope": "2H", "quadrupole_coupling_size_MHz": 0.197, "highest_NQR_line_MHz": 0.152}, "H10": {"Vzz_1e21_V_per_m2": 2.98, "asymmetry": 0.16, "isotope": "2H", "quadrupole_coupling_size_MHz": 0.206, "highest_NQR_line_MHz": 0.163}, "H11": {"Vzz_1e21_V_per_m2": 2.78, "asymmetry": 0.04, "isotope": "2H", "quadrupole_coupling_size_MHz": 0.192, "highest_NQR_line_MHz": 0.146}, "H12": {"Vzz_1e21_V_per_m2": 2.93, "asymmetry": 0.07, "isotope": "2H", "quadrupole_coupling_size_MHz": 0.202, "highest_NQR_line_MHz": 0.155}, "N1": {"Vzz_1e21_V_per_m2": -8.61, "asymmetry": 0.05, "Vzz_axis": "at 58° to its shortest bond (to C)", "isotope": "14N", "quadrupole_coupling_size_MHz": 4.25, "highest_NQR_line_MHz": 3.24}, "N2": {"Vzz_1e21_V_per_m2": -7.19, "asymmetry": 0.56, "Vzz_axis": "towards a neighbouring C", "isotope": "14N", "quadrupole_coupling_size_MHz": 3.55, "highest_NQR_line_MHz": 3.16}, "N3": {"Vzz_1e21_V_per_m2": -8.93, "asymmetry": 0.23, "Vzz_axis": "at 59° to its shortest bond (to C)", "isotope": "14N", "quadrupole_coupling_size_MHz": 4.41, "highest_NQR_line_MHz": 3.56}, "N4": {"Vzz_1e21_V_per_m2": -4.6, "asymmetry": 0.68, "Vzz_axis": "at 87° to the line to its nearest atom, an H", "isotope": "14N", "quadrupole_coupling_size_MHz": 2.27, "highest_NQR_line_MHz": 2.09}}}, "ground_state": {"method": "r²SCAN+rVV10", "program": "dft", "energy_above_hull_meV_per_atom": 212, "magnetic_order": "none"}, "notes_on_the_results": {"notes": ["By Löwdin's projections, N1's p orbital along the axis of Vzz holds 1.58 electrons, and the two across it 1.18 each on average; N2's p orbital along the axis of Vzz holds 1.49 electrons, and the two across it 1.15 each on average; N3's p orbital along the axis of Vzz holds 1.59 electrons, and the two across it 1.16 each on average. These counts move charge from anions to cations, so they compare only between sites with like neighbours, and to about 0.03 electron. In our tests such counts followed large changes of a gradient, but not always those of about 10%.", "Where the asymmetry is near 1, Vzz's sign and axis say little.", "The remaining notes are on the crystal's structure and ground state.", "Its volume ends 7% smaller than in the measured structure from which it began. The calculation leaves out thermal and zero-point expansion."]}, "run_times": {"this_property": ["r²SCAN+rVV10 single point with electric field gradients (60 atoms, 81 k-points): 24 s on 16 vCPUs (Intel Xeon).", "r²SCAN+rVV10 single point (60 atoms, 81 k-points): 55 s on 16 vCPUs (Intel Xeon).", "Together these used 21 vCPU-minutes."]}}